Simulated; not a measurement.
{"formula": "ZrGeTe4", "space_group": "Cmc2_1", "property": "point defect", "of": {"defect": "I on Te's site", "site": ["Te", "4a", 0, 0.2217, 0.4233]}, "method": {"name": "DD-RSH-CAM supercell at one k-point, with the atoms held where r²SCAN+rVV10 left them after a search in PBEsol, and corrected for its size", "program": "VASP 6.6.1, with our DFT code for the band gap and the permittivities, and pydefect 0.10.1 for the correction", "known_error": "Seventeen donors' levels were 0.19 eV from measured ones on average, but the six deeper than 0.1 eV were 0.4 off and the worst 1.7."}, "notes": ["Charges from +3 to −1 were calculated, in a supercell of 48 atoms whose images lie 10.1 Å apart. There, at one mean-value k-point, away from Γ, VASP relaxed 18 defect structures with PBEsol, and then, with r²SCAN+rVV10, the best at each charge that the defect held. A relaxation stops, often at its first step in the second functional, once it is predicted to gain under 4 meV more in the first or 8 meV in the second, and that gain is counted. One that runs out of steps may have up to 50 meV left. The size correction (after Kumagai and Oba) uses a static permittivity of 11 to 21 by axis. Of three sites it is on the one that is lowest at a charge of +1, by 0.17 and 0.54 eV in PBEsol. Its other charges were started only there, and on another site its levels may differ. Of the four sites that Te has, only three were calculated.", "Only the nearest neighbours are listed, so longer bonds may be left out."], "caution": "Some of these results are doubtful; see the notes after them.", "values": {"host_band_gap_eV": 0.68}, "structure": {"cell": {"a": 4.007, "b": 16.194, "c": 11.078}, "sites": [["Zr", "4a", 0, 0.1529, 0], ["Ge", "4a", 0, 0.2716, 0.1911], ["Te", "4a", 0, 0.1208, 0.7264], ["Te", "4a", 0, 0.2217, 0.4233], ["Te", "4a", 0, 0.3994, 0.6859], ["Te", "4a", 0, 0.4815, 0.4698]], "relaxed_in": "r²SCAN+rVV10", "starting_structure": "a measured one from the Crystallography Open Database"}, "ground_state": {"method": "r²SCAN+rVV10", "program": "our DFT code", "energy_above_hull_meV_per_atom": 0, "magnetic_order": "none"}, "notes_on_the_results": {"notes": ["VASP then ran DD-RSH-CAM on three of the defect's structures and on the perfect cell, with the atoms held. Those are the states that were stable in r²SCAN or might become so, and the hybrid hasn't tested any other charge. The valence-band top is the perfect cell's highest level, moved by r²SCAN's step from its k-point to the true top, and the gap of 0.7 eV is DD-RSH-CAM's by our DFT code. These values leave out spin–orbit coupling, which narrows the ground state's gap by 0.09 eV. DD-RSH-CAM's share of exact exchange falls from 100% at short range to 7% at long range, which is the inverse of the crystal's electronic permittivity, and is half way between at 0.4 Å. Where a band edge is made of d levels whose shell isn't full, DD-RSH-CAM's gap can be far too wide: by 1 to 3 eV in the monoxides from MnO to NiO (Liu et al., 2020, J. Phys.: Condens. Matter 32, 015502). In our tests it is 0.7 eV too wide in TiO₂, whose shell is empty, and in LiCoO₂, whose cobalt has no moment, it is 6.5 eV where HSE06 gives 4.2.", "A charge of −1 isn't counted, since its last carriers may belong to the host, and stay near the defect only in so small a cell. But it may be a real state of the defect.", "As the Fermi level rises through the gap, the defect's charge seems to go from +1 to −1. (+1/−1) isn't settled, and came out 0.65 eV above the valence-band top and 0.03 eV below the conduction-band bottom. It takes more than one electron at once, but there the charge 0 lies 0.01 eV higher by a hydrogen-like estimate, so near that a negative U isn't shown.", "Counting from the valence-band top, the study from r²SCAN+rVV10's energies, in HSE06's gap of 0.7 eV, has (+1/0) shallow, about 0.021 eV from the conduction-band bottom by a hydrogen-like model.", "At a charge of +1, it has 1 Ge at 2.87 Å and 2 Zr at 3.03 Å, where Te had 1 Ge at 2.70 Å and 2 Zr at 2.98 Å. At a charge of −1, it has 1 Ge at 2.93 Å and 2 Zr at 3.03 to 3.11 Å, where Te had 1 Ge at 2.70 Å and 2 Zr at 2.98 Å.", "In DD-RSH-CAM some of the charge is in a band at a charge of 0, so that state is left out.", "The remaining notes are on the crystal's structure and ground state.", "In r²SCAN+rVV10, a gap as narrow as this crystal's is often half the real one, or less."]}, "run_times": {"this_property": ["Our DFT code, r²SCAN DFPT permittivity and Born charges with their ground state (12 atoms, 120 k-points, further k-points of its own for the field's response): 2.6 min on 16 vCPUs (AMD EPYC).", "Our DFT code, RPA@r²SCAN dielectric matrix at one q-point with its ground state (12 atoms, 3 k-points, 1,499 empty bands, 150 eV screening cutoff): 69 s on 16 vCPUs (AMD EPYC).", "Our DFT code, DD-RSH-CAM single point (12 atoms, 81 k-points): 89 s on 32 vCPUs (AMD EPYC).", "Our DFT code, DD-RSH-CAM's screened stand-in single point with band energies (12 atoms, 81 k-points, bands at 4 k-points): 4.3 min on 32 vCPUs (AMD EPYC).", "Our DFT code, r²SCAN single point, 2 runs (12 atoms): 9 s (24 k-points) and 18 s (120 k-points) on 4 vCPUs (AMD EPYC).", "Our DFT code, r²SCAN single point with band energies (12 atoms, 81 k-points, bands at 100 k-points): 24 s on 16 vCPUs (AMD EPYC).", "Our DFT code, r²SCAN single point with band energies (12 atoms, 81 k-points, bands at 18 k-points): 30 s on 4 vCPUs (AMD EPYC).", "Our DFT code, HSE06 single point with band energies (12 atoms, 81 k-points, bands at 4 k-points): 2.9 min on 32 vCPUs (AMD EPYC).", "Our DFT code, r²SCAN single point with band energies (12 atoms, 81 k-points, bands at 4 k-points): 23 s on 4 vCPUs (AMD EPYC).", "Our DFT code, r²SCAN DFPT Γ-point phonons, permittivity and Born charges with their ground state (12 atoms, 120 k-points, further k-points of its own for the field's response): 3.2 min on 16 vCPUs (AMD EPYC).", "pydefect, finite-size charge corrections, 19 runs: 2 to 3 s each on 4 vCPUs, summing to 40 s.", "Its runs, timed or not, include those on the perfect crystal, and the semilocal search for the defect's structures."]}}